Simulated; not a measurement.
{"title": "Ga(CH₃)₃(g) → Ga(CH₃)₂* + CH₃*, at two bonded surface atoms (bare Al and bare Sb) on AlSb(110)", "sort": "dissociative adsorption", "process": "epitaxy on AlSb from the vapour, or its doping, pretreatment or contamination", "equation": "Ga(CH₃)₃(g) → Ga(CH₃)₂* + CH₃*", "surface": "AlSb(110): unreconstructed, and the face of cleavage rather than the usual one of growth. It is clean. The site is two bonded surface atoms (Al and Sb), which are bare. In the equation, * marks a group on the surface.", "molecules": ["trimethylgallium"], "series": [{"series": "dissociative adsorption, as the crystal changes (reaction: Ga(CH₃)₃(g) → Ga(CH₃)₂* + CH₃*; face: (110); cover of the other sites: none; site: two bonded surface atoms)", "what_changes": "the crystal", "here": "AlSb, at two bonded surface atoms (bare Al and bare Sb)"}, {"series": "dissociative adsorption, as the reaction changes (crystal: AlSb; face: (110); cover of the other sites: none; at two bonded surface atoms (bare Al and bare Sb))", "what_changes": "the reaction", "here": "Ga(CH₃)₃(g) → Ga(CH₃)₂* + CH₃*"}], "method": {"slab": "The slab has 5 atomic layers, and was built at the bulk's r²SCAN+rVV10 lattice constants. Its lowest layer is held, as is the underside's ending of H. The top's reconstruction and cover were chosen, and weren't tested against others. For this record DFT relaxed all but the 24 held atoms of the slab's 72 (Al₃₀Sb₃₀H₁₂), in a periodic cell of 13.06 by 12.32 Å at 90° (1.61 nm²) that is 27.5 Å high.", "dft": "Plane-wave PAW DFT in our DFT code, with a cutoff of 510 eV (around which the plane waves fade out), a 2×2 mesh of k-points shifted from Γ by 0.5 and 0.5 of a step, Gaussian smearing of 0.02 eV and a dipole correction. Each gas is one molecule in a box, at the same cutoff. Structures were converged on r²SCAN+rVV10's own forces, to 0.03 eV/Å unless a doubt says otherwise, by our optimiser, in which a learned potential only chooses the next point. Each energy is then a single point with a search for lower electronic states, magnetic ones included. The values in HSE06-D3(BJ), rev-vdW-DF2, RPBE and ωB97M-V are such single points on r²SCAN+rVV10's structures, and not those methods' own minima or saddles. RPBE has no dispersion term, so can put a state that dispersion binds, as it does a large adsorbed molecule, far too high.", "search": "Paths were searched with the potential PET-MAD (PET-MAD-S 1.6, learned from r²SCAN without spin), with D3(BJ) added. From 2 choices of reacting atoms it relaxed 80 poses with the bonds half made, tried to climb from 16 of them to saddles, and drove the bonds from 10 other starts, and found 6 paths, repeats included. The choices were of these sorts: Ga(CH₃)₂ goes to the Al atom and CH₃ to the Sb atom; Ga(CH₃)₂ goes to the Sb atom and CH₃ to the Al atom. One of the lowest paths was then tried in DFT. A lower path, or another reaction altogether, may exist. Any barrier between the gas and the path's start wasn't searched for in DFT.", "zero_point_terms": "They are harmonic, from the vibrations of 19 atoms at and around the reacting bonds, with all the others held. Each is for r²SCAN+rVV10's own states, and needn't suit a method whose value is between others."}, "known_errors": ["This sort of step missed our check against measurements. Against 3 measured activation energies of hydrides' and HCl's sticking on Si(001) and Ge(001), with zero-point terms added and the lowest of our mechanisms for each, r²SCAN+rVV10 was off by 0.33 eV on average (98% of their mean size), and too low in each. On the same structures the error was 0.26 eV (77%) in HSE06-D3(BJ), 0.21 eV (62%) in rev-vdW-DF2, 0.19 eV (57%) in RPBE. An apparent activation energy of sticking is only a rough measure of the saddle's energy from the gas.", "In 94 random steps of this kind, a second search with two to four times the tries found a path more than 0.1 eV lower, or one with no barrier, in 6, where barriers averaged 1.0 eV. Six slower ones hadn't ended, and neither search can find a mechanism that wasn't among its routes.", "On our structures, mostly of non-metals, VASP's single points repeated 133 of r²SCAN+rVV10's barriers to 0.008 eV on average (1% of their mean size), and 159 reaction energies to 0.012 eV (1%). A finer k-mesh moved such values by under 0.01 eV on average (under 1%), and by 0.17 eV at most.", "Energies are electronic ones, extrapolated to no smearing, with no zero-point, thermal or entropy terms and no spin–orbit coupling. They hold for this slab and coverage, and the slab's size wasn't varied for this case."], "doubts": ["Some of these results are doubtful; see the notes after them."], "reacting_bonds": {"site_and_mechanism": "Ga(CH₃)₂ goes to the Sb atom and CH₃ to the Al atom", "bonds_to_form": ["Ga73–Sb4", "C74–Al8"], "bonds_to_break": ["Ga73–C74"]}, "outcome": "No barrier was found along this path. DFT followed it downhill to the reacted state. It starts 0.31 eV below the reactants apart, with the gas's nearest atom 3.4 Å from one of the surface's. That took a rough scan of the bonds' lengths out of a shallow minimum, which rose by no more than 0.01 eV.", "values": [{"quantity": "barrier from the path's start to its end", "definition": "No saddle was found, in r²SCAN+rVV10. The other methods didn't test that.", "eV": {"r²SCAN+rVV10": 0.0}}, {"quantity": "reaction energy", "definition": "The energy of the path's end less that of the reactants apart. It's negative where the step releases energy. The product is the minimum in which this path ends, and may not be the lowest.", "eV": {"r²SCAN+rVV10": -1.52, "HSE06-D3(BJ)": -1.79, "rev-vdW-DF2": -1.36, "RPBE": -0.43, "ωB97M-V": -1.66}, "agreement": "The slab's 4 methods with dispersion agree on the sign, and span 0.43 eV, or 28% of r²SCAN+rVV10's value. RPBE, without dispersion, has the same sign as r²SCAN+rVV10.", "zero_point_term_to_add_eV": {"r²SCAN+rVV10": 0.04}}], "states": {"about": "All of these are r²SCAN+rVV10's, unless a key names another method. An atom's number is its place in the cell, and a bonded neighbour is any atom within about 1.3 times the sum of the covalent radii, which at a saddle can be a mere contact. Energies count from the surface before the step, with any arriving gas far away. A slab's gap and edges are those of the whole thin slab at its k-points, surface states and underside included, so they aren't the material's own. Those points omit Γ, so they can overstate even the slab's gap, and serve only to compare states. Where a molecule has no bound empty level, its LUMO is a state of its box. The dipole is the whole cell's, and is positive where its positive end is on top.", "in_order": [{"state": "the surface before the step", "is": "a minimum", "bonded_neighbours_Å": {"Sb4": "Al7 2.64, Al8 2.64, Al16 2.68", "Al8": "Sb20 2.63, Sb5 2.64, Sb4 2.64"}, "bader_charges_e": {"Sb4": -1.59, "Al8": 1.65}, "gap_eV": {"r²SCAN+rVV10": 1.44, "HSE06-D3(BJ)": 1.76}, "band_edges_from_the_vacuum_eV": {"r²SCAN+rVV10": {"highest_filled": -5.35, "lowest_empty": -3.91}, "HSE06-D3(BJ)": {"highest_filled": -5.51, "lowest_empty": -3.74}}, "dipole_e_Å": 0.14}, {"state": "the arriving gas", "is": "a molecule of GaC₃H₉", "lengths_Å": {"Ga73–C74": 1.96}, "bonded_neighbours_Å": {"Ga73": "C78 1.96, C74 1.96, C82 1.96", "C74": "H76 1.09, H77 1.09, H75 1.09, Ga73 1.96"}, "bader_charges_e": {"Ga73": 1.31, "C74": -0.41}, "homo_lumo_gap_eV": {"r²SCAN+rVV10": 5.45, "HSE06-D3(BJ)": 6.18}}, {"state": "the path's start", "is": "no minimum, but the point from which DFT's free relaxation began, as the potential's search placed it", "energy_eV": -0.31, "lengths_Å": {"Ga73–Sb4": 4.34, "C74–Al8": 3.81, "Ga73–C74": 1.97}}, {"state": "the path's end", "is": "a minimum", "energy_eV": -1.52, "lengths_Å": {"Ga73–Sb4": 2.62, "C74–Al8": 1.96, "Ga73–C74": 5.24}, "bonded_neighbours_Å": {"Sb4": "Ga73 2.62, Al7 2.64, Al16 2.69, Al8 2.77", "Al8": "C74 1.96, Sb5 2.68, Sb20 2.69, Sb4 2.77", "Ga73": "C78 1.96, C82 1.96, Sb4 2.62", "C74": "H76 1.09, H77 1.09, H75 1.09, Al8 1.96"}, "bader_charges_e": {"Sb4": -1.48, "Al8": 2.02, "Ga73": 1.05, "C74": -0.74, "sum over the atoms from the gas": -0.52}, "gap_eV": {"r²SCAN+rVV10": 1.49, "HSE06-D3(BJ)": 1.82}, "dipole_e_Å": 0.42}]}, "structures": {"about": "Positions in Å of the reacting groups and the atoms that hold them, with the vacuum along +z. The slab is periodic in its plane, so two bonded atoms may be printed a cell apart. The minima and saddles are r²SCAN+rVV10's.", "the path's start": "Sb4 2.19 4.34 16.39; Sb5 6.54 4.34 16.38; Al7 0.01 5.62 15.61; Al8 4.37 5.64 15.64; Al16 2.19 3.05 14.03; Sb20 4.36 7.65 13.94; Ga73 3.55 6.25 20.04; C74 4.72 7.43 18.99; H75 5.61 6.92 18.61; H76 4.20 7.92 18.16; H77 5.06 8.23 19.65; C78 1.72 6.85 20.44; H79 1.04 6.50 19.66; H80 1.36 6.45 21.39; H81 1.66 7.94 20.46; C82 4.25 4.60 20.83; H83 4.61 4.83 21.83; H84 3.48 3.84 20.93; H85 5.08 4.19 20.26", "the path's end": "Sb4 2.22 4.54 16.07; Sb5 6.53 4.29 16.38; Al7 -0.15 5.61 15.58; Al8 4.53 6.06 16.22; Al16 2.19 3.00 13.87; Sb20 4.37 7.57 14.00; Ga73 2.06 2.42 17.60; C74 4.35 7.13 17.85; H75 5.20 7.80 17.97; H76 3.45 7.75 17.84; H77 4.30 6.49 18.74; C78 0.33 1.73 18.18; H79 -0.39 1.66 17.35; H80 0.44 0.75 18.65; H81 -0.11 2.42 18.90; C82 3.79 1.71 18.19; H83 4.17 2.33 19.01; H84 3.70 0.69 18.54; H85 4.54 1.77 17.40"}, "notes_on_the_results": {"doubts": ["Off the path, the search met a minimum at -1.33 eV in r²SCAN+rVV10, in which bonds have already changed (Al3–C82 and Sb5–Ga73 formed, and Ga73–C82 parted). So there may be an easier way, and no value counts from it."]}, "run_times": ["relaxations with the learned potential PET-MAD and D3(BJ) (72 atoms): 22 s on 8 vCPUs (AMD EPYC).", "search for the step's paths with the learned potential PET-MAD and D3(BJ) (85 atoms): 1,228 s on 16 vCPUs (Intel Xeon).", "r²SCAN+rVV10 relaxation in our DFT code, with the learned potential PET-MAD choosing the steps, 2 runs (72 to 85 atoms): 45 to 72 s each on 16 vCPUs (AMD EPYC).", "r²SCAN+rVV10 single point in our DFT code, with a search for lower electronic states, 4 runs (72 to 85 atoms): 102 to 348 s each on 16 vCPUs (AMD EPYC, Intel Xeon).", "r²SCAN+rVV10 relaxation of a molecule in our DFT code, with the learned potential PET-MAD choosing the steps (13 atoms): 19 s on 8 vCPUs (AMD EPYC).", "r²SCAN+rVV10 single point of a molecule in our DFT code, with a search for lower electronic states (13 atoms): 30 s on 8 vCPUs (AMD EPYC).", "r²SCAN+rVV10 search for saddles and their ends in our DFT code, with the learned potential PET-MAD choosing the steps (85 atoms): 1,309 s on 16 vCPUs (Intel Xeon).", "rev-vdW-DF2 single point of a molecule in our DFT code, with a search for lower electronic states (13 atoms): 15 s on 8 vCPUs (AMD EPYC).", "RPBE single point of a molecule in our DFT code, with a search for lower electronic states (13 atoms): 14 s on 8 vCPUs (AMD EPYC).", "HSE06-D3(BJ) single point of a molecule in our DFT code, with a search for lower electronic states (13 atoms): 25 s on 8 vCPUs (AMD EPYC).", "ωB97M-V single point of a molecule in our DFT code, with a search for lower electronic states (13 atoms): 55 s on 8 vCPUs (AMD EPYC).", "rev-vdW-DF2 single point in our DFT code, with a search for lower electronic states (72 atoms): 94 s on 16 vCPUs (AMD EPYC).", "RPBE single point in our DFT code, with a search for lower electronic states (72 atoms): 68 s on 16 vCPUs (Intel Xeon).", "HSE06-D3(BJ) single point in our DFT code, with a search for lower electronic states (72 atoms): 21 s on one H100.", "ωB97M-V single point in our DFT code, with a search for lower electronic states (72 atoms): 64 s on one H100.", "rev-vdW-DF2 single points on 2 structures in our DFT code, with a search for lower electronic states (85 atoms): 329 s on 16 vCPUs (Intel Xeon).", "RPBE single points on 2 structures in our DFT code, with a search for lower electronic states (85 atoms): 167 s on 16 vCPUs (Intel Xeon).", "HSE06-D3(BJ) single points on 2 structures in our DFT code, with a search for lower electronic states (85 atoms): 43 s on one H100.", "ωB97M-V single points on 2 structures in our DFT code, with a search for lower electronic states (85 atoms): 172 s on one H100.", "r²SCAN+rVV10 force constants by finite differences in our DFT code, 3 runs (72 to 85 atoms): 1,170 to 6,738 s each on 16 vCPUs (AMD EPYC 9755, Intel Xeon).", "r²SCAN+rVV10 force constants by finite differences in our DFT code (13 atoms): 217 s on 8 vCPUs (AMD EPYC)."]}